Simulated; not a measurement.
{"formula": "MgNb3Fe8", "space_group": "R3m", "property": "plasma frequency and Fermi velocity", "method": {"name": "r²SCAN", "program": "The DFT code and BoltzTraP2 26.3.1", "known_error": "In our tests on 28 metals, its plasma frequencies missed the measured ones by 13% in the median and were mostly too high, most of all in the magnets Fe and FeSn, at 1.7 and 2.6 times the measured."}, "notes": ["BoltzTraP2 interpolated the bands from 1030 irreducible k-points. The sums over the Fermi surface are at 300 K, without spin–orbit coupling. The plasma frequency is Drude's, unscreened. All electrons are taken to have one mean free path λ, which isn't calculated. Correlations that make electrons heavier are left out.", "These are the figures of the magnetic order that is given, and can change much with that order.", "The remaining notes are on the crystal's structure and ground state.", "r²SCAN puts the magnetic metals Cr, Fe and Co too low in energy beside many of their compounds, so one that has been made can seem unstable, most of all where that element is among its competing phases.", "r²SCAN can give a metal moments that are too large, or that the real one lacks, and can choose the wrong order."], "structure": {"cell": {"a": 4.865, "c": 23.888}, "sites": [["Mg", "3a", 0, 0, 0], ["Nb", "3a", 0, 0, 0.1243], ["Nb", "3a", 0, 0, 0.5], ["Nb", "3a", 0, 0, 0.626], ["Fe", "3a", 0, 0, 0.313], ["Fe", "3a", 0, 0, 0.8129], ["Fe", "9b", 0.1658, 0.8342, 0.3962], ["Fe", "9b", 0.1668, 0.8332, 0.896]], "relaxed_in": "r²SCAN", "starting_structure": "a calculated one from the Alexandria database"}, "values": {"plasma_frequency_eV": 2.77, "rms_fermi_velocity_1e5_m_per_s": 2.22, "resistivity_times_mean_free_path_1e-16_ohm_m2": 15.8, "lowest_plasma_frequency_eV": 2.49, "highest_plasma_frequency_eV": 2.9, "resistivity_times_mean_free_path_along_best_axis_1e-16_ohm_m2": 14.2, "resistivity_times_mean_free_path_along_worst_axis_1e-16_ohm_m2": 20.6, "spin_polarisation_of_current_percent": 1}, "ground_state": {"method": "r²SCAN", "program": "dft", "energy_above_hull_meV_per_atom": 23, "magnetic_order": "ferrimagnetic"}, "notes_on_the_results": {"notes": ["The plasma frequency is 2.90 eV in the ab plane and 2.49 along c, with a root mean square of 2.77.", "The resistivity times λ is 14.2 × 10⁻¹⁶ Ω m² in the ab plane and 20.6 along c, with a harmonic mean of 15.8.", "The mean plasma frequency is 1.96 eV for the majority spin and 1.95 eV for the minority spin, which add in squares. In these sums the two spins have 0.47 and 0.34 states per eV and atom, with root-mean-square velocities of 2.06 and 2.43 × 10⁵ m/s. With one relaxation time, the current's spin polarisation is 1%, in favour of the majority spin."]}, "run_times": {"this_property": ["r²SCAN single point with band energies, 9 runs (12 atoms, 500 k-points, spin-polarised): from 26 s (bands at 58 k-points) to 78 s (bands at 343 k-points) on 16 vCPUs (AMD EPYC), summing to 9.0 min.", "BoltzTraP2, band interpolation and Boltzmann transport, 4 runs (12 atoms, 15 bands): from 7 s (58 irreducible k-points) to 14 s (1,030 irreducible k-points) on 4 vCPUs (AMD EPYC), summing to 37 s.", "Together these used 2.4 vCPU-hours."]}}